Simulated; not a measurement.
{"formula": "ZrZn11", "space_group": "I4_1/amd", "property": "orbital make-up of the electronic states", "method": {"name": "r²SCAN, with Löwdin's projections of the states", "program": "our DFT code", "known_error": "In our tests on 61 crystals, our DFT code and VASP agreed within 0.05 eV on a centre and 1 point on a share nine times in ten, but another choice of orbitals often changes a share by 10 to 60% of itself, and typically moves a centre by 0.1 eV, or by 0.3 for an early metal's d and 0.7 for a metal's p."}, "notes": ["Our DFT code projects the states on free atoms' orbitals, made orthogonal by Löwdin's method, and our own script averages over energy, so counts and shares are approximate.", "A shell's centre is the mean energy of the middle 80% of its filled states, over all its element's atoms, and its marks are the means around their 10% and 90% points. Its count includes its share of the bonds, so a formally empty shell has one too.", "In our tests against measurement (in arXiv:1505.05245 and arXiv:2007.11150), r²SCAN put the d states of Zn and Cd 1.6 to 3.2 eV too high.", "Energies are from the Fermi level, and states are counted down to −17 eV. A shell may have gaps between its marks, so its centre is a mean and needn't be a level. Weight in a distant band can pull a mark far out, and the centre too.", "Densities of states are of both spins, and are converged to about 5%, except beside narrow peaks and in dips. Those at the Fermi level are averaged over about 0.1 eV, so beside a steep edge they take in its tail."], "caution": "Some of these results are doubtful; see the notes after them.", "structure": {"origin_choice": 2, "cell": {"a": 10.289, "c": 6.653}, "sites": [["Zr", "4a", 0, 0.75, 0.125], ["Zn", "4b", 0, 0.25, 0.375], ["Zn", "8d", 0, 0, 0.5], ["Zn", "32i", 0.1205, 0.0464, 0.1739]], "relaxed_in": "r²SCAN", "starting_structure": "a calculated one from the Alexandria database"}, "values": {"filled_shells": {"Zr 4d": {"electrons_per_atom": 3.8, "centre_eV": -2.01, "lower_mark_eV": -5.9, "upper_mark_eV": -0.3}, "Zn 3d": {"electrons_per_atom": 10.0, "centre_eV": -8.21, "lower_mark_eV": -9.0, "upper_mark_eV": -7.6}}, "states_at_the_fermi_level_per_eV_per_atom": 0.23, "mean_states_per_eV_per_atom_in_ranges_from_the_fermi_level": {"−1.5 to 0 eV": 0.23, "−0.3 to 0 eV": 0.25, "0 to 0.3 eV": 0.23, "0 to 1.5 eV": 0.33}, "shares_at_the_fermi_level_percent": {"Zr 4d": 40, "Zn 3d": 2, "the rest": 58}, "states_at_the_fermi_level_per_eV_per_atom_of_its_element": {"Zr 4d": 1.12, "Zn 3d": 0.006}}, "ground_state": {"method": "r²SCAN", "program": "our DFT code", "energy_above_hull_meV_per_atom": 45, "magnetic_order": "none"}, "notes_on_the_results": {"notes": ["Within 1.5 eV of the Fermi level the density of states, per eV and atom and averaged over about 0.1 eV, is highest (0.48) at the upper end of that range. Within 1.5 eV of the Fermi level it is lowest (0.15) at −0.85 eV.", "The rest of the states lies in shells that aren't named, such as most elements' outer s, or in no orbital, as between the atoms. At the Fermi level it is so large that the named shells are a poor description. Most metals' empty p shells aren't projected on, so their neighbours' counts and shares take in part of that weight."]}, "run_times": {"this_property": ["Our DFT code, r²SCAN single point with density of states (24 atoms, 7×7×7 k-mesh, 12×12×12 k-mesh for the density of states): 62 s on 16 vCPUs (AMD EPYC)."]}}